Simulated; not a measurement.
{"formula": "Nb6FePt", "space_group": "Pm-3", "property": "relaxed structure and formation energy", "method": {"name": "r²SCAN", "program": "dft", "known_error": "On magnetic metals in our tests, it missed measured formation enthalpies by 0.08 eV per atom and volumes by 2% on average. Its competing phases and elements may have used any of our builds. Put on one zero, their energies agreed within 0.13 meV per atom in nine of ten, but about one magnetic run in fifty ended in another state."}, "notes": ["A learned potential took the relaxation's first steps, and DFT finished it. No distortion of lower symmetry was looked for, except any that an order of spins or orbitals brings, so the crystal may be unstable against one.", "The values with spin–orbit coupling rest on a further run, with no atom moved and the spins started along c. All the others leave it out.", "The hull is built from a list of measured and predicted phases of these elements, in the same method. Most of those were relaxed by a learned potential and then loosely by DFT, which in a few left the potential's cell as it was.", "In our tests the cohesive energies of 22 transition metals missed by 0.4 eV per atom on average, and a compound carries its elements' errors in proportion.", "The states at the Fermi level are averaged over about 0.1 eV.", "The formation energy is relative to bcc Nb, ferromagnetic bcc Fe and fcc Pt.", "Our list of phases has no other structure of this formula, so none was compared.", "r²SCAN puts the magnetic metals Cr, Fe and Co too low in energy beside many of their compounds, so one that has been made can seem unstable, most of all where that element is among its competing phases. In our tests, the formation energies of CoSb, Co₂P, Zr₂Co, HfCo₂, FeGe, FeSi and Cr₃Si lay about 0.1 to 0.2 eV per atom above measured ones, but those of Pt's alloys with Cr or Fe (CrPt₃, FePt, FePt₃ and Fe₃Pt) lay about as far below.", "r²SCAN can give a metal moments that are too large, or that the real one lacks, and can choose the wrong order."], "structure": {"cell": {"a": 5.143}, "sites": [["Nb", "6f", 0.2471, 0, 0.5], ["Fe", "1a", 0, 0, 0], ["Pt", "1b", 0.5, 0.5, 0.5]], "relaxed_in": "r²SCAN", "before_relaxation": {"source": "a calculated one, made by putting other elements into a structure from the Materials Project or the Crystallography Open Database and relaxing it with the learned potential PET-OMat", "space_group": "Pm-3", "cell": {"a": 5.152}, "sites": [["Nb", "6f", 0.2468, 0, 0.5], ["Fe", "1a", 0, 0, 0], ["Pt", "1b", 0.5, 0.5, 0.5]]}}, "values": {"formation_energy_eV_per_atom": -0.235, "energy_above_hull_meV_per_atom": 21, "cohesive_energy_eV_per_atom": 6.35, "band_gap_eV": 0.0, "states_at_fermi_level_per_eV_per_atom": 0.7, "unenhanced_sommerfeld_coefficient_mJ_per_K2_per_mol_of_atoms": 1.66, "density_g_per_cm3": 9.87, "volume_Å3_per_atom": 17.0, "magnetic_order": "antiferromagnetic", "kind_of_order_is_decided_in_this_method": true, "net_moment_μB_per_formula_unit": 0.0, "formation_energy_with_spin_orbit_eV_per_atom": -0.241, "band_gap_with_spin_orbit_eV": 0.0, "states_at_fermi_level_with_spin_orbit_per_eV_per_atom": 0.72, "dimensions_of_bonding": 3, "is_polar": false, "nearest_neighbours_Å": {"Nb–Nb": 2.54, "Nb–Fe": 2.87, "Nb–Pt": 2.88}, "neighbours": {"Nb": "10 Nb (1 at 2.54, 1 at 2.60 and 8 at 3.15 Å), 2 Fe at 2.87 Å and 2 Pt at 2.88 Å", "Fe": "12 Nb at 2.87 Å [icosahedron]", "Pt": "12 Nb at 2.88 Å [icosahedron]"}, "lowest_mixture_of_other_formulas": [{"formula": "Nb13Pt3", "space_group": "Fm-3", "share_of_atoms": 0.464, "formation_energy_eV_per_atom": -0.37, "structure_is_from": "our own calculations"}, {"formula": "Nb7Pt", "space_group": "F4_132", "share_of_atoms": 0.304, "formation_energy_eV_per_atom": -0.252, "structure_is_from": "our own calculations"}, {"formula": "Nb6Fe7", "space_group": "R-3m", "share_of_atoms": 0.232, "formation_energy_eV_per_atom": -0.033, "structure_is_from": "the Materials Project"}], "energy_above_that_mixture_meV_per_atom": 21}, "run_times": {"relaxation_and_ground_state": ["The learned potential PET-OMat, first guess at the structure, which DFT may not use (8 atoms): 9 s on 4 vCPUs (AMD EPYC).", "r²SCAN single point, 5 runs: from 7 s (8 atoms, 5×5×5 k-mesh, spin-polarised) to 24 s (16 atoms, 6×6×6 k-mesh, spin-polarised, light settings) on 4 vCPUs (AMD EPYC), summing to 76 s.", "r²SCAN single point, 3 runs (16 atoms, spin-polarised): from 14 s (7×7×7 k-mesh) to 17 s (216 k-points, light settings) on 16 vCPUs (AMD EPYC), summing to 46 s.", "r²SCAN relaxation (8 atoms, 250 k-points, spin-polarised, 5 steps): 8 s on 16 vCPUs (AMD EPYC).", "r²SCAN single point with band energies (16 atoms, 7×7×7 k-mesh, bands at 54 k-points, spin-polarised): 25 s on 16 vCPUs (AMD EPYC).", "r²SCAN single point with density of states (16 atoms, 4×4×4 k-mesh, 8×8×8 k-mesh for the density of states, spin-polarised): 12 s on 16 vCPUs (AMD EPYC).", "r²SCAN+SOC single point with density of states (16 atoms, 4×4×4 k-mesh, 8×8×8 k-mesh for the density of states): 62 s on 16 vCPUs (AMD EPYC).", "Together these used 46 vCPU-minutes."]}}